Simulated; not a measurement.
{"formula": "SnO", "space_group": "P4/nmm", "property": "a dopant's or impurity's charge states, levels and formation energy", "of": {"defect": "Fe on Sn's site"}, "series": ["Guests on Sn's site in SnO (P4/nmm)", "Fe on Sn's site in different crystals"], "results": {"r²SCAN+rVV10": {"method": {"name": "r²SCAN+rVV10 supercell at one k-point, searched from several starting structures in PBEsol, corrected for its size, and set against HSE06's band edges, with the energies of the states that are stable or nearly so from a larger supercell of 100 atoms at four k-points", "program": "VASP 6.6.1 for the supercells and the alignment of the band edges, and our DFT code for the host's permittivities, gap in HSE06 and competing phases, with our own scripts for the search, the relaxations and the size correction", "known_error": "As it's run here, against 45 measured levels of 3d metals on a site (19 in Si or Ge), this method was 0.21 eV off on average, or 17% of the gap (101% at worst), and mostly too high, where guessing mid-gap is 24% off. Any that it didn't find in the gap (8) count as at its edge. That missed our pass mark, since it often mistook the change from one guest to another. As it's run here, 30 levels of 3d metals were 0.19 eV from measured ones on average, or 22% of their mean depth, and mostly too high. Any that it didn't find in the gap (1) count as at its edge. For impurities of all sorts it missed our pass mark in Ge, since it lacked over a fifth of the levels and it often mistook the change from one guest to another: 29 levels were 24% of the gap off on average, and mostly too high. The tests of the method as it's run here weren't blind: the calculation, and our rules for which values count, were refined after results on those cases had been seen, though nothing was fitted to them. With earlier builds and no larger supercell, a blind test passed our mark on 28 levels of Ti to Cu, nearly all in tetrahedral semiconductors, whose depths were 0.18 eV from measured ones on average (21% of the mean depth), though both in gaps of over 3.5 eV were 0.8 eV too high. Formation energies were checked only for 8 interstitial 3d metals in Si, and were 0.43 eV (16%) from measured ones on average, and mostly too low.", "formation_energies": "They are VASP's, all shifted by under 0.01 eV, which is our DFT code's difference from it on single points at a charge of 0, each with its own elements. That is because VASP's PAW files here are lighter."}, "values": {"host_band_gap_in_HSE06_eV": 0.27, "stable_charges": [0], "transition_levels": [], "formation_energy_with_fermi_level_at_valence_band_top_eV": {"0": 0.77}, "formation_energy_with_fermi_level_in_mid_gap_eV": 0.77, "growth_for_these_energies": {"favours_the_defect": "most", "chemical_potentials_from_elements_at_0_K_eV": {"Fe": -0.03, "Sn": 0.0}, "in_equilibrium_with": ["the phases into which the crystal would decompose, in its place", "elemental Sn", "solid Fe₃O₄ from the Materials Project", "solid SnO₂ from the Materials Project"]}, "unpaired_electrons": {"0": 4}, "further_charges_may_be_stable": true}, "bader_charges": {"method": "Bader's partition of r²SCAN+rVV10's density in our DFT code, on VASP's structures and spins, in units of e. They are usually much smaller than formal charges.", "by_the_cell's_charge": {"0": {"guest": 1.32, "atom_that_it_replaces": 1.33, "nearest_neighbours": [{"element": "O", "count": 4, "mean_charge": -1.33, "in_the_perfect_crystal": -1.33}]}}}, "second_code": {"method": "Our DFT code repeated the stable states in r²SCAN+rVV10 as single points on VASP's structures and spins, with its own PAW files and its own energies of the elements. It then searched each for a lower electronic state, with the spin free and the atoms held. The structures, the band edges, any change in a larger supercell and any hydrogen-like estimate are taken from the first calculation, so those aren't checked.", "formation_energy_from_the_elements_in_mid_gap": {"VASP_eV": 0.74, "dft_eV": 0.74, "difference_as_percent": -0.5}, "search_by_charge": {"0": "It found no state more than 0.05 eV lower."}}}, "HSE06": {"method": {"name": "HSE06 supercell at one k-point, with the atoms relaxed from where r²SCAN+rVV10 left them after a search in PBEsol, and corrected for its size, with r²SCAN+rVV10's changes of energy in a larger supercell of 100 atoms at four k-points", "program": "Our DFT code, after the semilocal runs in VASP 6.6.1, with our own scripts for the search, the relaxations and the size correction", "known_error": "As it's run here, against 45 measured levels of 3d metals on a site (19 in Si or Ge), this method was 0.18 eV off on average, or 16% of the gap (101% at worst), where guessing mid-gap is 24% off. Any that it didn't find in the gap (7) count as at its edge. That missed our pass mark, since it often mistook the change from one guest to another. As it's run here, 30 levels of 3d metals were 0.18 eV from measured ones on average, or 21% of their mean depth. Any that it didn't find in the gap (5) count as at its edge. For impurities of all sorts it missed our pass mark in Ge, since it lacked over a fifth of the levels and it often mistook the change from one guest to another: 30 levels were 24% of the gap off on average, and mostly too high. The tests of the method as it's run here weren't blind: the calculation, and our rules for which values count, were refined after results on those cases had been seen, though nothing was fitted to them."}, "values": {"host_band_gap_eV": 0.33, "stable_charges": [0], "transition_levels": []}}, "DD-RSH-CAM": {"method": {"name": "DD-RSH-CAM supercell at one k-point, with the atoms relaxed from where r²SCAN+rVV10 left them after a search in PBEsol, and corrected for its size, with r²SCAN+rVV10's changes of energy in a larger supercell of 100 atoms at four k-points", "program": "Our DFT code, after the semilocal runs in VASP 6.6.1, with our own scripts for the search, the relaxations and the size correction", "known_error": "As it's run here, against 42 measured levels of 3d metals on a site (19 in Si or Ge), this method was 0.23 eV off on average, or 19% of the gap (89% at worst), where guessing mid-gap is 24% off. Any that it didn't find in the gap (7) count as at its edge. That missed our pass mark, since it often mistook the change from one guest to another. It gave no value for 3 more. As it's run here, 27 levels of 3d metals were 0.44 eV from measured ones on average, or 51% of their mean depth. We count that as a miss. Any that it didn't find in the gap (7) count as at its edge. It gave no value for 3 more, which may be the harder ones. For impurities of all sorts it missed our pass mark in Ge, since it lacked over a fifth of the levels and it often mistook the change from one guest to another: 30 levels were 23% of the gap off on average, and mostly too high. The tests of the method as it's run here weren't blind: the calculation, and our rules for which values count, were refined after results on those cases had been seen, though nothing was fitted to them."}, "values": {"host_band_gap_eV": 0.56, "stable_charges": [0], "transition_levels": []}}}, "formation_energy_from_the_elements_in_mid_gap": {"about": "The guest comes from its element at 0 K, and any atom that it replaces returns to its own, so no compound limits their chemical potentials. The Fermi level is in the middle of HSE06's gap, and each method has its own lowest charge there. The elements have r²SCAN's structures and magnetic orders in each method, but for weak moments and moves worth under 0.05 eV, and any change that r²SCAN found in a larger supercell is added in each. Unless it's noted otherwise, the r²SCAN and rev-vdW-DF2 values are VASP's, shifted by our DFT code's difference from it on single points in r²SCAN. The HSE06 value comes from the same code and supercells as its levels, with no dispersion forces. The rev-vdW-DF2 value comes from single points in VASP on r²SCAN's structures and spins, at each charge within 0.5 eV of the lowest in r²SCAN. HSE06's and rev-vdW-DF2's formation energies haven't been checked against measurements. HSE06's value rests on elemental Fe, and a hybrid is poorly suited to a magnetic metal.", "r²SCAN+rVV10": {"program": "VASP, shifted towards our DFT code", "charge": 0, "energy_eV": 0.74}, "HSE06": {"program": "our DFT code", "charge": 0, "energy_eV": -0.34, "by_charge_with_fermi_level_at_valence_band_top_eV": {"0": -0.34}}, "rev-vdW-DF2": {"program": "VASP, shifted towards our DFT code", "charge": 0, "energy_eV": 1.3}, "agreement": {"on_the_sign": "they disagree", "spread_eV": 1.64, "spread_as_percent_of_the_mean_size": 207}}, "explaining_quantities": {"about": "These are for the first supercell, and the charges that came out stable, except those whose energy is only an estimate. Each functional relaxes from the last one's structure, and stops once it's predicted to gain under 8 meV more (16 in r²SCAN, after its first step), so distances may be a few hundredths of an Å off its own minimum, or still the last one's. One k-point can split bonds that should be equal, by as much as 6% for a soft centre in a narrow gap, and so a splitting of that size doesn't show a real distortion. A guest's move off its site may be false too. Orbitals are Kohn–Sham ones at the supercell's one k-point, which misses the band edges, and count from that functional's own valence-band top with no correction for the cell's charge, so they aren't transition levels. The nearest atoms needn't all be bonded.", "host_band_edges_on_r²SCAN+rVV10's_structure_with_the_mean_potentials_aligned": {"r²SCAN+rVV10": {"valence_band_top_eV": 0.0, "conduction_band_bottom_eV": 0.03}, "HSE06": {"valence_band_top_eV": -0.16, "conduction_band_bottom_eV": 0.11}}, "host_static_permittivity_in_r²SCAN_principal_values": [12.6, 22.2, 22.2], "r²SCAN+rVV10": {"moments_and_shares": "within VASP's atomic spheres", "nearest_atoms_of_the_replaced_atom_Å": {"O": [2.22, 2.22, 2.22, 2.22]}, "by_charge": {"0": {"nearest_atoms_Å": {"O": [1.99, 1.99, 1.99, 1.99]}, "guest_off_its_site_Å": 0.61, "largest_move_of_a_host_atom_Å": 0.05, "the_cell's_moment_μB": 4, "moment_on_the_guest_μB": 3.61, "highest_filled_orbital": {"eV": -0.33, "percent_on_the_guest": 1}, "lowest_empty_orbital": {"eV": 0.89, "percent_on_the_guest": 87}}}}, "HSE06": {"moments_and_shares": "Hirshfeld's and Voronoi's, in our DFT code", "nearest_atoms_of_the_replaced_atom_Å": {"O": [2.21, 2.21, 2.21, 2.21]}, "by_charge": {"0": {"nearest_atoms_Å": {"O": [2.0, 2.0, 2.0, 2.0]}, "guest_off_its_site_Å": 0.6, "largest_move_of_a_host_atom_Å": 0.04, "the_cell's_moment_μB": 4, "moment_on_the_guest_μB": 3.65, "highest_filled_orbital": {"eV": -0.37, "percent_on_the_guest": 1}, "lowest_empty_orbital": {"eV": 1.4, "percent_on_the_guest": 5}}}}, "DD-RSH-CAM": {"moments_and_shares": "Hirshfeld's and Voronoi's, in our DFT code", "nearest_atoms_of_the_replaced_atom_Å": {"O": [2.2, 2.2, 2.2, 2.2]}, "by_charge": {"0": {"nearest_atoms_Å": {"O": [2.02, 2.02, 2.02, 2.03]}, "guest_off_its_site_Å": 0.58, "largest_move_of_a_host_atom_Å": 0.06, "the_cell's_moment_μB": 4, "moment_on_the_guest_μB": 3.76, "highest_filled_orbital": {"eV": -0.36, "percent_on_the_guest": 1}, "lowest_empty_orbital": {"eV": 1.58, "percent_on_the_guest": 7}}}}}, "structure": {"host": {"relaxed_in": "r²SCAN+rVV10", "relaxed_by": "our DFT code", "origin_choice": 2, "cell": {"a": 3.795, "c": 4.767}, "sites": [["Sn", "2c", 0.25, 0.25, 0.2403], ["O", "2a", 0.75, 0.25, 0]], "starting_structure": "a measured one from the Crystallography Open Database"}, "defect_in_r²SCAN+rVV10": {"supercell_vectors_Å": [[7.589, -3.795, 4.767], [3.795, 7.589, -4.767], [-3.795, 7.589, 4.767]], "the_16_nearest_atoms_from_the_guest_by_charge_Å": {"0": [["O", 1.91, 0.0, -0.54], ["O", -1.92, 0.0, -0.53], ["O", 0.0, 1.91, -0.55], ["O", 0.0, -1.92, -0.54], ["Sn", 1.91, 1.91, -1.69], ["Sn", -1.92, 1.91, -1.69], ["Sn", 1.91, -1.91, -1.69], ["Sn", -1.93, -1.91, -1.68], ["Sn", 3.78, 0.0, 0.63], ["Sn", 0.01, 3.79, 0.6], ["Sn", 0.0, -3.78, 0.61], ["Sn", -3.79, 0.01, 0.62], ["Sn", 1.87, 1.86, 3.05], ["Sn", 1.87, -1.88, 3.08], ["Sn", -1.9, 1.87, 3.07], ["Sn", -1.89, -1.87, 3.08]]}}}, "notes": {"on all the methods": ["Charges from +2 to −2 were calculated, in a supercell of 48 atoms whose images lie 9.7 Å apart. There, at one mean-value k-point, away from Γ, VASP relaxed 26 defect structures with PBEsol, and then, with r²SCAN+rVV10, the best at each charge that the defect held. A relaxation stops, often at its first step in the second functional, once it is predicted to gain under 4 meV more in the first or 8 meV in the second (16 after its first step), and that gain is counted. One that runs out of steps may have up to 50 meV left. The size correction (after Kumagai and Oba) uses a static permittivity of 13 to 22 by axis. That permittivity may not be converged. Of the structures in PBEsol, 4 began from random distortions, at a charge of 0. Where PBEsol left other forms near the best there, the lowest few were relaxed in r²SCAN+rVV10 too. That stage found no clearly lower state that is counted.", "An electron that might trap itself beside it wasn't sought.", "Only the nearest neighbours are listed, so longer bonds may be left out.", "Every value leaves out spin–orbit coupling.", "The host was relaxed with its symmetry kept. On a coarser k-mesh that both codes took, VASP's gap with the supercell's PAW files differs from our DFT code's in HSE06 by +0.017 eV (+6.2%), and in DD-RSH-CAM by +0.030 eV (+8.4%).", "DD-RSH-CAM's share of exact exchange comes from the electronic permittivity in r²SCAN, and wasn't made self-consistent. Fitted to the screening in the random-phase approximation on r²SCAN's bands, its inverse range is 1.30 Å⁻¹.", "The search can still miss a lower structure. In 91 settled defects of a random sample, twelve further random starting structures at each charge that they held lowered the least energy at some Fermi level by over 0.1 eV in 11, in r²SCAN's first supercell. The median of those falls was 0.4 eV (17% of the gap), and the largest 1.9 eV. Counting unstable charges too, 27 of 424 states fell by over 0.1 eV. This record's values include no such further random structures.", "To scale any error here, 0.1 eV is 37% of this crystal's gap in HSE06. The tests and other runs of ours that the methods' notes cite mostly used earlier builds of the programs."], "on r²SCAN+rVV10": ["At a charge of −2, HSE06's search found another spin lower, by up to 2.08 eV. That may not have been run or counted in r²SCAN, so its energy there may be too high, and a level wrong or missing.", "Aligned by the mean electrostatic potential, HSE06's valence-band top lies 0.16 eV below r²SCAN+rVV10's, and its conduction-band bottom 0.08 eV above r²SCAN+rVV10's, whose gap is 0.03 eV with the supercell's settings. Since its bands meet or nearly do, r²SCAN+rVV10's edges needn't be the same states as HSE06's, so whatever rests on them is rough. Unless it is said below, a deep level stays put while those edges move, so its depth changes by that edge's shift.", "With r²SCAN+rVV10, VASP also relaxed the states that are stable or nearly so in a larger supercell, of 100 atoms whose images lie 12.3 Å apart, and corrected them likewise. That changed their energies by +0.06 eV at 0. In that cell they and the perfect crystal were last relaxed with four k-points in place of one, which by itself changed their energies by up to 0.02 eV. The results include those changes, while the structures are the first cell's. Any other charge takes the change of the nearest one that was repeated. Counting from the valence-band top, the first cell alone gave no level in the gap.", "The defect is neutral at every Fermi level, with no level in the gap.", "At a charge of 0, with four unpaired electrons and 92% of the atoms' spin on one Fe, it has 4 O at 1.99 Å, where Sn had 4 O at 2.22 Å, and lies 0.6 Å off the site.", "These energies put the crystal 40 meV per atom above its competing phases of other formulas, so it is taken as level with them, which narrows the chemical potentials' range or fixes them.", "Where Fe has a partly filled d or f shell, its levels are less sure, since r²SCAN misplaces such a shell.", "With the Fermi level at the valence-band top, the formation energy is 2.05 eV at a charge of −1. By these runs that charge is never stable, and in a larger cell the defect may not keep it.", "No formation energy is given at a charge of +2 or −2, where the spin that lay lowest in PBEsol had some of its charge in a band, so that the one that was kept may be an excited state.", "O₂ is taken as no richer than at 1000 K and 1 bar, and all else is at 0 K.", "The chemical potentials rest on energies at 0 K in r²SCAN+rVV10, by our DFT code, of the elements, the host and any competing phases, each relaxed within its symmetry and searched for lower magnetic states in small cells. Those phases were picked from lists of known and predicted crystals by earlier calculations and learned potentials' estimates, so one may have been missed. Unmeasured cells that seem to be only the host with a little of the guest weren't counted."], "on HSE06": ["Our DFT code then relaxed the perfect cell and seven of the defect's structures in HSE06, on the same lattice but without dispersion forces. The perfect cell's atoms moved by up to 0.01 Å, which gained 0.05 eV, and the defect's structures were given the same moves beforehand. The valence-band top and the gap of 0.33 eV are HSE06's by our DFT code for the crystal's own cell, whose atoms were relaxed likewise, but on a k-mesh and with its symmetry kept. That widened the gap by 0.06 eV.", "At each structure's end our DFT code searched for a lower electronic state, with the net spin free. The atoms were held in that search, so it can miss a state that is lower only once they have moved. At a charge of −1 the state that counts is that search's, with five unpaired electrons, and lies 0.07 eV below the state with three unpaired electrons from which the search began, which is part of its gain on relaxing. At a charge of −2 the state that counts is that search's, with four unpaired electrons, and lies 2.08 eV below the state with no net spin from which the search began, which is part of its gain on relaxing.", "With r²SCAN+rVV10, VASP also relaxed the states that are stable or nearly so in a larger supercell, of 100 atoms whose images lie 12.3 Å apart, and corrected them likewise. That changed their energies by +0.06 eV at 0. In that cell they and the perfect crystal were last relaxed with four k-points in place of one, which by itself changed their energies by up to 0.02 eV. HSE06 wasn't run in that cell, and its energies at those charges are given the same changes. Any other charge takes the change of the nearest one that was repeated.", "The defect is neutral at every Fermi level, with no level found in the gap. No positive state was found to be stable in the gap. No negative state was found to be stable in the gap.", "Counting from the valence-band top, the study from r²SCAN+rVV10's energies, in HSE06's gap of 0.27 eV on r²SCAN's structure, has no level in the gap.", "At a charge of 0, with four unpaired electrons and 91% of the atoms' spin on one Fe, it has 4 O at 2.00 Å, where Sn had 4 O at 2.21 Å, and lies 0.6 Å off the site.", "In HSE06 some of the charge is in a band at a charge of +2, so that state is left out.", "The defect's own relaxation in HSE06 gained 0.02 eV at +1, 0.02 eV at 0, 0.09 eV at −1 and 2.10 eV at −2.", "Where Fe has a partly filled d or f shell, its levels are less sure, since its starting structures and spins come from semilocal functionals, and a hybrid too can misplace such a shell."], "on DD-RSH-CAM": ["Our DFT code then relaxed the perfect cell and seven of the defect's structures in DD-RSH-CAM, on the same lattice but without dispersion forces. The perfect cell's atoms moved by up to 0.03 Å, which gained 0.26 eV, and the defect's structures were given the same moves beforehand. The valence-band top and the gap of 0.56 eV are DD-RSH-CAM's by our DFT code for the crystal's own cell, whose atoms were relaxed likewise, but on a k-mesh and with its symmetry kept. That widened the gap by 0.20 eV. DD-RSH-CAM's share of exact exchange falls from 100% at short range to 13% at long range, which is the inverse of the crystal's electronic permittivity, and is half way between at 0.4 Å.", "At each structure's end our DFT code searched for a lower electronic state, with the net spin free. The atoms were held in that search, so it can miss a state that is lower only once they have moved. At a charge of −1 the state that counts is that search's, with five unpaired electrons, and lies 0.12 eV below the state with three unpaired electrons from which the search began, which is part of its gain on relaxing. At a charge of −2 the state that counts is that search's, with four unpaired electrons, and lies 3.09 eV below the state with no net spin from which the search began, which is part of its gain on relaxing.", "With r²SCAN+rVV10, VASP also relaxed the states that are stable or nearly so in a larger supercell, of 100 atoms whose images lie 12.3 Å apart, and corrected them likewise. That changed their energies by +0.06 eV at 0. In that cell they and the perfect crystal were last relaxed with four k-points in place of one, which by itself changed their energies by up to 0.02 eV. DD-RSH-CAM wasn't run in that cell, and its energies at those charges are given the same changes. Any other charge takes the change of the nearest one that was repeated.", "The defect is neutral at every Fermi level, with no level found in the gap. No positive state was found to be stable in the gap. No negative state was found to be stable in the gap.", "Counting from the valence-band top, the study from r²SCAN+rVV10's energies, in HSE06's gap of 0.3 eV, has no level in the gap.", "At a charge of 0, with four unpaired electrons and 93% of the atoms' spin on one Fe, it has 4 O at 2.02 Å, where Sn had 4 O at 2.20 Å, and lies 0.6 Å off the site.", "In DD-RSH-CAM some of the charge is in a band at a charge of +2 and +1, so those are left out.", "The defect's own relaxation in DD-RSH-CAM gained 0.04 eV at 0, 0.17 eV at −1 and 3.17 eV at −2.", "Where Fe has a partly filled d or f shell, its levels are less sure, since its starting structures and spins come from semilocal functionals, and a hybrid too can misplace such a shell.", "In our tests on oxides of Zn, Cd or main-group metals, DD-RSH-CAM's gap was usually wider than the measured one, in nine of them by 0.7 eV on average. So this gap may be too wide, and levels may lie nearer one edge or both than is given."]}, "run_times": ["HSE06 single point, with a search for lower states, in our DFT code (48 atoms): 15 s on one H200.", "HSE06 relaxation, with a search for lower states, in our DFT code (48 atoms): 11 s on one H100.", "HSE06 band edges of the host in our DFT code (4 atoms): 5 s on 16 vCPUs (AMD EPYC).", "HSE06 relaxation of the host's own cell in our DFT code (4 atoms): 30 s on 8 vCPUs (Intel Xeon).", "HSE06 band edges of the host in our DFT code (4 atoms): 15 s on 8 vCPUs (AMD EPYC).", "HSE06 relaxation, with a search for lower states, in our DFT code, 7 runs (48 atoms): 437 to 4,396 s each on 8 vCPUs (AMD EPYC, Intel Xeon).", "DD-RSH-CAM single point, with a search for lower states, in our DFT code (48 atoms): 27 s on one H200.", "DD-RSH-CAM relaxation, with a search for lower states, in our DFT code (48 atoms): 12 s on one H200.", "DD-RSH-CAM band edges of the host in our DFT code (4 atoms): 12 s on 16 vCPUs (AMD EPYC).", "DD-RSH-CAM relaxation of the host's own cell in our DFT code (4 atoms): 20 s on 8 vCPUs (AMD EPYC).", "DD-RSH-CAM band edges of the host in our DFT code (4 atoms): 45 s on 8 vCPUs (Intel Xeon).", "DD-RSH-CAM relaxation, with a search for lower states, in our DFT code, 7 runs (48 atoms): 1,494 to 4,240 s each on 8 vCPUs (AMD EPYC, Intel Xeon).", "HSE06 single point of a reference in our DFT code, 2 runs (1 to 2 atoms): 22 to 72 s each on 8 vCPUs (AMD EPYC).", "r²SCAN+rVV10 single point, with a search for lower states, in our DFT code, 2 runs (48 atoms): 29 to 133 s each on 8 vCPUs (AMD EPYC, Intel Xeon).", "r²SCAN+rVV10 single point of a reference in our DFT code, 2 runs (1 to 2 atoms): 4 to 5 s each on 8 vCPUs (AMD EPYC, Intel Xeon)."]}